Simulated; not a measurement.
{"formula": "Y8C3Se4S", "space_group": "R-3m", "property": "relaxed structure and formation energy", "method": {"name": "r²SCAN", "program": "dft", "known_error": "On compounds other than oxides and halides in our tests, it missed measured formation enthalpies by 0.06 eV per atom and volumes by 1.6% on average. Its competing phases and elements may have used any of our builds. Put on one zero, their energies agreed within 0.13 meV per atom in nine of ten, but about one magnetic run in fifty ended in another state."}, "notes": ["A learned potential took the relaxation's first steps, and DFT finished it. No distortion of lower symmetry was looked for, except any that an order of spins or orbitals brings, so the crystal may be unstable against one.", "The hull is built from a list of measured and predicted phases of these elements, in the same method. Most of those were relaxed by a learned potential and then loosely by DFT, which in a few left the potential's cell as it was.", "In our tests the cohesive energies of 22 transition metals missed by 0.4 eV per atom on average, and a compound carries its elements' errors in proportion.", "The states at the Fermi level are averaged over about 0.1 eV.", "A label such as Y1 counts that element's sites, in the structure's order.", "The formation energy is relative to hcp Y (ferromagnetic in r²SCAN, unlike the real metal; the moments lower that metal by about 40 meV per Y atom), graphite, trigonal Se and orthorhombic S₈.", "Our list of phases has no other structure of this formula, so none was compared."], "structure": {"cell": {"a": 7.654, "c": 19.651}, "sites": [["Y", "6c", 0, 0, 0.2354], ["Y", "18h", 0.1567, 0.8433, 0.0967], ["C", "9d", 0.5, 0, 0.5], ["Se", "3a", 0, 0, 0], ["Se", "9e", 0.5, 0, 0], ["S", "3b", 0, 0, 0.5]], "relaxed_in": "r²SCAN", "before_relaxation": {"source": "a calculated one from the Alexandria database", "space_group": "R-3m", "cell": {"a": 7.67, "c": 19.731}, "sites": [["Y", "6c", 0, 0, 0.2352], ["Y", "18h", 0.1566, 0.8434, 0.0968], ["C", "9d", 0.5, 0, 0.5], ["Se", "3a", 0, 0, 0], ["Se", "9e", 0.5, 0, 0], ["S", "3b", 0, 0, 0.5]]}}, "values": {"formation_energy_eV_per_atom": -1.623, "energy_above_hull_meV_per_atom": 3, "cohesive_energy_eV_per_atom": 5.93, "band_gap_eV": 0.0, "states_at_fermi_level_per_eV_per_atom": 0.23, "unenhanced_sommerfeld_coefficient_mJ_per_K2_per_mol_of_atoms": 0.53, "density_g_per_cm3": 5.47, "volume_Å3_per_atom": 20.77, "magnetic_order": "none", "dimensions_of_bonding": 3, "is_polar": false, "nearest_neighbours_Å": {"Y–C": 2.55, "Y–S": 2.72, "Y–Se": 2.82}, "neighbours": {"Y1": "3 C at 2.59 Å, 3 Se at 2.93 Å and 3 Y at 3.43 Å [YC₃Se₃ octahedron, angles 82 to 95°]", "Y2": "2 C at 2.55 Å, 1 S at 2.72 Å, 3 Se (1 at 2.82 and 2 at 2.97 Å) and 5 Y (1 at 3.43, 2 at 3.60 and 2 at 3.61 Å) [YC₂SSe₃ octahedron, angles 80 to 97°]", "C": "6 Y (4 at 2.55 and 2 at 2.59 Å)", "Se1": "6 Y at 2.82 Å", "Se2": "6 Y (2 at 2.93 and 4 at 2.97 Å)", "S": "6 Y at 2.72 Å"}, "lowest_mixture_of_other_formulas": [{"formula": "Y6C2Se3S", "space_group": "C2/m", "share_of_atoms": 0.75, "formation_energy_eV_per_atom": -1.698, "structure_is_from": "Alexandria"}, {"formula": "Y2CSe", "space_group": "R-3m", "share_of_atoms": 0.25, "formation_energy_eV_per_atom": -1.41, "structure_is_from": "Alexandria"}], "energy_above_that_mixture_meV_per_atom": 3}, "notes_on_the_results": {"notes": ["Through its 3 C and 3 Se, Y1 shares edges with 12 Y, and corners with 6 Y (Y–C/Se–Y 180°). Through its 2 C, 3 Se and 1 S, Y2 shares edges with 12 Y, and corners with 6 Y (Y–C/S/Se–Y 180°).", "The relaxed crystal is itself among the listed phases, one from Alexandria.", "No lower state came from starting with parallel spins."]}, "run_times": {"relaxation_and_ground_state": ["The learned potential PET-MAD, first guess at the structure, which DFT may not use (16 atoms): 18 s on 4 vCPUs (AMD EPYC).", "r²SCAN single point, 4 runs (16 atoms): from 12 s (3×3×3 k-mesh, spin-polarised) to 24 s (100 k-points, spin-polarised, light settings) on 4 vCPUs (AMD EPYC), summing to 69 s.", "r²SCAN single point (16 atoms, 9×9×9 k-mesh): 23 s on 16 vCPUs (AMD EPYC).", "r²SCAN relaxation (16 atoms, 5×5×5 k-mesh, 5 steps): 11 s on 16 vCPUs (AMD EPYC).", "r²SCAN single point with band energies (16 atoms, 5×5×5 k-mesh, bands at 101 k-points): 18 s on 16 vCPUs (AMD EPYC).", "Together these used 20 vCPU-minutes."]}}